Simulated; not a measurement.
{"property": "adsorption energy beyond DFT", "adsorbate": "SiH4", "adsorbate_name": "silane", "adsorbate_formula": "H4Si", "surface": "bare TiN(100)", "series": ["Adsorption of the hydrides of Si, P, S and Cl on bare TiN(100), changing the element", "Adsorption of the chlorosilanes on bare TiN(100), changing the number of Cl", "Adsorption of the methylsilanes on bare TiN(100), changing the number of methyl groups", "Adsorption of the dimethylaminosilanes on bare TiN(100), changing the number of amino groups", "Adsorption of SiHx on bare TiN(100), changing the number of H", "Adsorption of the compounds SiX4 on bare TiN(100), changing the ligands", "Adsorption of SiH4 on the bare (100) faces of cubic nitrides and carbides, changing the compound", "Adsorption of SiH4 on the metals, nitrides and oxides that meet in selective deposition, changing the surface"], "definition": "The energy of the slab with one adsorbate, less those of the relaxed clean slab and the free adsorbate, so that a negative one means binding. It has no zero-point, thermal or spin–orbit term.", "slab": "The slab was cut from the bulk crystal, with 4 atomic layers. The lowest 2 are held at the bulk's places. Its cell has 52 Ti and 52 N, and one adsorbate on one side, which is 0.86 per nm².", "structures": "A value beyond DFT is from single points on r²SCAN+rVV10's lattice and structures, and not at its own minimum. The structure with the adsorbate is the lowest found in which it stays whole, from poses that learned potentials proposed. Its Si is bonded to 1 N of the surface; 2 of its H are each bonded to 1 Ti of the surface.", "methods": {"RPA": "Exact exchange and the RPA's correlation on PBEsol's orbitals, with PAW, cutoffs of 570 eV for the orbitals and 200 eV for the response, and the DFT code's own corrections for that cutoff and for the mesh. It takes the whole slab, without spin, in a cell 22 Å high, with a shifted 2×2 mesh, and the free adsorbate in a box. The slab has Fermi–Dirac smearing of 0.1 eV.", "the functionals": "Plane-wave PAW DFT, with a dipole correction and Gaussian smearing of 0.2 eV, extrapolated to none. r²SCAN+rVV10 relaxed the slabs at a cutoff of 570 eV with a shifted 2×2 mesh, and their energies are single points with a Γ-centred 3×3 mesh. rev-vdW-DF2, vdW-DF2 and RPBE each relaxed the lowest structure and its references again, with no search of its own (so a looser form may be lower in it) and with the slab scaled to its own lattice, at 510 eV (570 for vdW-DF2). The free adsorbate is in a box, at Γ with 0.01 eV of smearing. The DFT code's cutoffs are the middle of a smooth edge, and its single points have its search for lower electronic states. The slab's runs have no spin."}, "known_errors": {"beyond DFT": "This sort of face and adsorbate is unchecked against measurements. In tests of convergence alone, a finer mesh or a higher response cutoff moved the RPA by 0.01 eV (1%) on average.", "the functionals": "Against 5 measured energies of small molecules on RuO₂, IrO₂ and TiN, r²SCAN+rVV10 failed our check. It missed them by 0.47 eV on average (41% of their mean), mostly binding too strongly. The other methods' errors in the energies were 31% in rev-vdW-DF2, 17% in vdW-DF2 and 36% in RPBE. None of those adsorbates had Si. Against the RPA on its own structures, on Cu, Ru, Mo and TiN, r²SCAN+rVV10 bound molecules more strongly by 0.42 eV on average (44%, in 38 cases), and atoms and radicals by 0.45 eV (12%, in 17). rev-vdW-DF2 did so by 21% and 13%. In 70 random cases, two searches that were at least as thorough as this one differed by over 0.05 eV in five (by up to 1.2 eV, or about 50%), and in a sixth only one of them found a minimum with the molecule whole. So a lower structure is missed in a few per cent or more. In 25 cases, 1.3 to 2 times the area moved the energy by 0.02 eV on average (1%), and 0.19 at most. On ten metallic faces two more held layers moved CO's and O's energies by 0.06 eV on average (2%), and by 0.13 at most. "}, "adsorption_energy_eV": {"RPA": -0.51, "r²SCAN+rVV10": -0.84, "rev-vdW-DF2": -0.59, "vdW-DF2": -0.1, "RPBE": 0.09}, "agreement": "The methods disagree on the sign, which isn't negative in RPBE.", "structure": {"about": "In Å, from the slab's nearest atom, with z along the outward normal.", "cell_ang": [[10.77, 0.0, 0.0], [0.0, 10.77, 0.0], [0.0, 0.0, 23.0]], "adsorbate": ["Si 0.02 0.00 1.75", "H 0.34 -1.62 1.79", "H -0.30 1.63 1.79", "H 1.37 0.27 2.38", "H -1.29 -0.25 2.46"], "nearest_atoms_of_the_slab": ["N 0.00 0.00 0.00", "Ti -0.42 2.17 -0.08", "Ti 0.43 -2.17 -0.08", "Ti 2.19 0.43 -0.16", "Ti -2.19 -0.43 -0.16", "N 1.68 2.49 -0.03", "N 2.50 -1.65 -0.03", "N -1.67 -2.49 -0.02", "N -2.50 1.65 -0.02", "N 0.84 -4.15 0.01", "N -0.83 4.15 0.01", "N 4.16 0.84 0.00", "N -4.15 -0.83 0.00", "Ti 2.92 -3.72 -0.16", "Ti 1.25 4.58 -0.16", "Ti -2.91 3.73 -0.16", "Ti -1.25 -4.58 -0.16", "Ti 0.00 0.00 -2.14"]}, "run_times": ["the RPA on PBEsol's orbitals, in the DFT code (109 atoms): 210 s on one H200.", "the RPA on PBEsol's orbitals, in the DFT code (104 atoms): 227 s on one H100.", "the RPA on PBEsol's orbitals, for the free adsorbate, in the DFT code (5 atoms): 13 s on one H200."]}